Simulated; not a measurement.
{"material": "amorphous Zn₅₈Si₂₉Al₁₃ oxide", "family": "amorphous oxide semiconductors", "design": {"base": "Zn", "second": "Al", "second_percent": 13, "third": "Si", "third_percent": 29, "fourth": null, "fourth_percent": 0}, "nominal_atomic_percent": {"Al": 5.52, "O": 57.54, "Si": 12.31, "Zn": 24.63}, "method": "One cell of this glass, which learned potentials quenched from the melt and DFT then relaxed. One cell's values scatter about the glass's. Springs kept the hot anions from pairing. So fast a quench leaves more disorder than a real glass has, and the composition may really crystallise or unmix. VASP then calculated the cells in r²SCAN+rVV10 at one k-point, without spin. A cell counts as relaxed if no force is over 0.15 eV/Å. A learned potential proposes how the ions follow a strain or a field, and directions in which it slides are pinned. That can leave one cell's modulus a fifth too high. The moduli are Voigt's averages, an upper bound. Neighbours are counted within 1.32 times the cation's usual distance to its three nearest anions, and their means are over the cations. The mean bond length averages each kind of bond's median. The formation energy is from the elements' crystals and molecules, whose runs had their own cutoff and k-meshes, with no correction. The electrons' responses are plain r²SCAN's. The spectrum is of independent electrons on a finer mesh, with the empty bands raised by HSE06's shift. Tauc's line is fitted where α is 30,000 to 200,000 per cm, and no gap is given where it ends well below the cells' lowest transitions. The index is at 633 nm, from ε∞ in a finite field, with that spectrum's dispersion.", "check_against_measurements": {"summary": "Against measurements on dense films and bulk glasses of oxides and oxynitrides, this method's mean error, and its root-mean-square error in a change, were: density 1% low and 5% (45 cases); Young's modulus 18% low and 21% (29 cases); index 1% high and 3% (34 cases); dielectric constant κ 3% low and 37% (76 cases); Tauc gap 13% low and 23% (31 cases, and 1 with no value). Over amorphous materials of all sorts, they were 1% high and 2% for 50 bond lengths, and 1% high and 13% for 53 coordination numbers. No formation energy or thermal conductivity was compared.", "properties": {"density": {"bar": "met", "least_change_taken_as_resolved": "12%"}, "Young's modulus": {"bar": "missed, with an error in a change of 21% (23% among films), against a bar of 11% and 64% for predicting no change", "least_change_taken_as_resolved": "26%"}, "refractive index": {"bar": "missed, with an error in a change of 4.1% among films, against a bar of 3.5% and 19% for predicting no change", "least_change_taken_as_resolved": "7%"}, "dielectric constant κ": {"bar": "missed, with an error in a change of 37% (45% among films), against a bar of 15% and 90% for predicting no change", "least_change_taken_as_resolved": "57%"}, "mean bond length": {"bar": "missed, with an error in a change of 2.7% among films, against a bar of 2% and 22% for predicting no change", "least_change_taken_as_resolved": "4%"}, "mean coordination number": {"bar": "missed, with an error in a change of 13% (15% among films), against a bar of 10% and 69% for predicting no change", "least_change_taken_as_resolved": "17%"}}}, "atoms_in_the_cell": {"Al": 6, "O": 57, "Si": 12, "Zn": 24}, "density_g_per_cm3": 4.02, "youngs_modulus_gpa": 90.828, "mean_coordination": 4.119, "mean_bond_length_angstrom": 1.855, "formation_energy_ev_per_atom": -2.328, "bulk_modulus_gpa": 63.205, "shear_modulus_gpa": 36.029, "failures": [], "structure_from_the_learned_potential": {"cubic_cell_side_angstrom": 10.776, "positions_angstrom": {"Al": [[7.616, 1.455, 6.614], [5.062, 2.541, 7.793], [1.964, 1.699, 8.116], [5.175, 6.172, 1.475], [10.729, 6.026, 4.174], [3.459, 3.809, 10.46]], "O": [[6.092, 7.266, 0.127], [0.994, 2.985, 7.183], [0.793, 9.857, 0.724], [2.179, 2.788, 9.565], [4.731, 1.212, 3.922], [6.298, 1.312, 7.75], [5.001, 3.221, 9.408], [4.939, 4.907, 0.247], [6.766, 2.73, 0.554], [5.507, 7.054, 8.261], [6.232, 9.345, 9.203], [7.566, 8.906, 6.588], [3.503, 2.224, 7.112], [5.941, 9.551, 3.877], [0.314, 0.893, 9.013], [3.596, 5.526, 2.415], [10.576, 5.628, 8.657], [6.953, 7.214, 4.035], [0.705, 7.978, 9.555], [8.164, 3.098, 6.321], [7.077, 0.7, 5.174], [6.631, 5.459, 2.175], [1.269, 1.553, 1.706], [3.879, 8.291, 10.097], [9.382, 2.899, 9.228], [1.904, 7.111, 1.1], [2.592, 0.029, 8.438], [8.675, 0.653, 10.253], [5.674, 10.508, 1.02], [7.334, 4.864, 9.868], [0.104, 4.822, 5.417], [3.004, 5.291, 9.116], [6.752, 4.719, 4.716], [4.794, 10.398, 6.052], [5.72, 4.019, 6.995], [7.937, 5.535, 7.022], [0.774, 5.262, 2.721], [4.925, 7.736, 2.325], [3.899, 2.691, 1.108], [3.089, 10.425, 1.93], [2.442, 8.217, 6.48], [10.317, 8.023, 7.239], [1.706, 6.882, 4.466], [1.888, 0.476, 5.594], [8.934, 0.754, 7.571], [2.385, 3.179, 4.128], [2.021, 4.501, 0.655], [8.744, 7.449, 9.125], [10.003, 7.611, 4.38], [4.425, 7.523, 4.891], [3.222, 5.615, 6.213], [10.563, 1.809, 4.536], [0.797, 10.383, 3.328], [8.984, 5.384, 3.47], [10.1, 3.27, 1.362], [9.507, 6.824, 0.968], [10.337, 10.084, 5.539]], "Si": [[2.962, 7.048, 5.463], [7.121, 4.385, 6.243], [0.496, 0.348, 4.753], [10.303, 7.248, 8.652], [5.492, 8.016, 3.798], [5.632, 0.128, 4.728], [1.514, 10.742, 1.906], [5.402, 7.986, 9.606], [6.14, 3.911, 10.451], [9.532, 1.302, 9.019], [7.406, 5.648, 3.552], [2.074, 5.67, 1.796]], "Zn": [[0.152, 8.042, 0.857], [2.995, 10.016, 6.759], [9.791, 5.112, 1.628], [0.602, 8.343, 5.58], [4.407, 5.528, 7.749], [7.913, 6.656, 10.743], [10.193, 3.136, 5.962], [4.599, 1.082, 1.767], [0.607, 2.833, 3.065], [8.606, 2.531, 0.473], [4.275, 9.178, 1.097], [3.556, 3.547, 2.707], [1.329, 4.432, 8.489], [3.286, 1.758, 5.165], [2.432, 6.969, 9.935], [0.906, 2.759, 0.249], [9.321, 9.679, 7.127], [1.929, 4.236, 5.719], [6.058, 10.042, 7.442], [8.409, 8.267, 4.985], [8.839, 4.649, 8.606], [6.931, 10.751, 10.513], [1.337, 9.995, 9.613], [7.403, 7.29, 7.666]]}}, "structure_relaxed_by_dft": {"cubic_cell_side_angstrom": 10.717, "positions_angstrom": {"Al": [[7.586, 1.451, 6.556], [5.024, 2.504, 7.742], [1.941, 1.664, 8.071], [5.161, 6.119, 1.472], [10.682, 5.99, 4.149], [3.426, 3.778, 10.395]], "O": [[6.034, 7.22, 0.106], [0.972, 2.96, 7.146], [0.778, 9.813, 0.747], [2.15, 2.754, 9.517], [4.669, 1.254, 3.866], [6.273, 1.289, 7.698], [4.961, 3.178, 9.354], [4.905, 4.867, 0.246], [6.705, 2.646, 0.544], [5.469, 7.024, 8.178], [6.181, 9.303, 9.124], [7.532, 8.898, 6.516], [3.464, 2.201, 7.067], [5.909, 9.534, 3.819], [0.335, 0.829, 8.925], [3.615, 5.448, 2.437], [10.513, 5.606, 8.641], [6.972, 7.222, 3.992], [0.72, 7.931, 9.536], [8.125, 3.096, 6.282], [7.026, 0.744, 5.102], [6.645, 5.44, 2.144], [1.263, 1.557, 1.723], [3.825, 8.248, 10.021], [9.392, 2.886, 9.201], [1.916, 7.071, 1.16], [2.645, 0.023, 8.435], [8.649, 0.631, 10.194], [5.664, 10.412, 1.012], [7.301, 4.809, 9.834], [0.113, 4.863, 5.461], [2.994, 5.239, 9.063], [6.696, 4.736, 4.692], [4.732, 10.373, 5.977], [5.687, 3.98, 6.956], [7.898, 5.518, 7.001], [0.772, 5.159, 2.73], [4.897, 7.678, 2.312], [3.863, 2.67, 1.096], [3.08, 10.359, 1.947], [2.411, 8.166, 6.397], [10.312, 8.008, 7.205], [1.752, 6.825, 4.358], [1.743, 0.467, 5.672], [8.895, 0.769, 7.521], [2.353, 3.135, 4.131], [2.006, 4.493, 0.648], [8.696, 7.461, 9.071], [9.988, 7.593, 4.282], [4.455, 7.491, 4.886], [3.229, 5.575, 6.163], [10.434, 1.825, 4.497], [0.804, 10.331, 3.35], [8.967, 5.335, 3.48], [10.023, 3.244, 1.363], [9.434, 6.805, 0.995], [10.104, 10.021, 5.432]], "Si": [[2.975, 6.996, 5.396], [7.081, 4.377, 6.212], [0.396, 0.357, 4.743], [10.258, 7.227, 8.618], [5.494, 7.989, 3.768], [5.582, 0.17, 4.659], [1.507, 10.69, 1.924], [5.351, 7.947, 9.528], [6.096, 3.857, 10.401], [9.511, 1.289, 8.967], [7.397, 5.645, 3.536], [2.087, 5.616, 1.839]], "Zn": [[0.161, 7.995, 0.909], [2.969, 9.94, 6.751], [9.729, 5.082, 1.601], [0.603, 8.309, 5.502], [4.396, 5.48, 7.709], [7.861, 6.643, 10.685], [10.128, 3.161, 5.932], [4.59, 1.066, 1.689], [0.583, 2.863, 3.054], [8.549, 2.462, 0.513], [4.23, 9.109, 1.087], [3.581, 3.462, 2.743], [1.305, 4.397, 8.448], [3.199, 1.691, 5.15], [2.412, 6.887, 9.92], [0.892, 2.751, 0.264], [9.28, 9.627, 7.153], [1.927, 4.204, 5.713], [6.015, 9.982, 7.354], [8.434, 8.404, 4.866], [8.798, 4.611, 8.576], [6.891, 10.689, 10.419], [1.384, 9.913, 9.593], [7.365, 7.281, 7.577]]}}, "run_times": ["melt and quench on the learned potential PET-MAD-S 1.6 (with VASP's single points, to correct its pressure), 6 runs (99 to 101 atoms): 1,562 to 3,912 s each on 16 vCPUs (AMD EPYC, Intel Xeon).", "r²SCAN+rVV10 relaxation in VASP, 6 runs (99 to 101 atoms): 711 to 1,678 s each on 16 vCPUs (AMD EPYC, Intel Xeon).", "r²SCAN response to a field in VASP, 4 runs (99 to 101 atoms): 1,383 to 2,511 s each on 16 vCPUs (AMD EPYC).", "r²SCAN+rVV10 force constants in VASP, 4 runs (99 to 101 atoms): 1,181 to 2,147 s each on 16 vCPUs (AMD EPYC).", "r²SCAN+rVV10 elastic constants in VASP, 6 runs (99 to 101 atoms): 1,684 to 2,559 s each on 16 vCPUs (AMD EPYC, Intel Xeon).", "HSE06 levels in VASP, 4 runs (99 to 101 atoms): 265 to 499 s each on 16 vCPUs (AMD EPYC).", "r²SCAN optical spectrum in VASP, 4 runs (99 to 101 atoms): 1,210 to 1,744 s each on 16 vCPUs (AMD EPYC, Intel Xeon)."]}